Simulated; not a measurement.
{"formula": "Sr5Bi2OS", "space_group": "P4/mmm", "property": "band gap under pressure", "method": {"name": "r²SCAN+rVV10, from cells of slightly less and more volume with the shape and atoms relaxed, at 0 K", "program": "dft", "known_error": "In our tests of r²SCAN on nine mostly stiff crystals without moments, the gap's dE/d ln V was on average 1.0 eV from the measured one and its dE/dP 7 meV per GPa, though a soft crystal's error per GPa can be many times that."}, "notes": ["The slopes leave out spin–orbit coupling, which can change them.", "The remaining notes are on the crystal's structure and ground state.", "Without spin–orbit coupling, the gap in r²SCAN+rVV10 of a compound of Pb, Bi or Po can be far wider than the real one, as it is in PbTe and Bi₂Te₃.", "With spin–orbit coupling a gap in r²SCAN+rVV10 is usually too narrow, so it needn't be nearer the real one than the gap without."], "structure": {"cell": {"a": 4.886, "c": 11.716}, "sites": [["Sr", "1a", 0, 0, 0], ["Sr", "2e", 0, 0.5, 0.5], ["Sr", "2h", 0.5, 0.5, 0.2458], ["Bi", "2g", 0, 0, 0.2895], ["O", "1d", 0.5, 0.5, 0.5], ["S", "1c", 0.5, 0.5, 0]], "relaxed_in": "r²SCAN+rVV10", "starting_structure": "a calculated one from the Alexandria database"}, "values": {"gap_slope_with_pressure_meV_per_GPa": -42.8, "gap_slope_with_log_volume_eV": 1.88, "least_direct_gap_slope_with_log_volume_eV": 1.88, "hydrostatic_bulk_modulus_GPa": 43.9}, "ground_state": {"method": "r²SCAN+rVV10", "program": "dft", "energy_above_hull_meV_per_atom": 76, "band_gap_eV": 1.21, "band_gap_with_spin_orbit_eV": 0.68, "magnetic_order": "none"}, "notes_on_the_results": {"notes": ["With 2% less and more volume (steps of 0.02 in ln V), and the shape and atoms relaxed, the pressure changes by +0.92 and −0.84 GPa, which is a bulk modulus of 43.9 GPa. Each 1% of volume changes a by 0.34% and c by 0.32%.", "The r²SCAN+rVV10 gap changes by −39 meV when squeezed and by +37 meV when stretched, so dE/d ln V is 1.88 eV and dE/dP is −42.8 meV per GPa.", "The gap stays direct, so the least direct gap has nearly the same slope."]}, "run_times": {"this_property": ["r²SCAN+rVV10 relaxation in a fixed cell, 5 runs (9 atoms, 128 k-points): from 6 s (1 step) to 10 s (3 steps) on 16 vCPUs (AMD EPYC), summing to 41 s.", "r²SCAN+rVV10 single point with band energies, 3 runs (9 atoms, 32 k-points, bands at 22 k-points): 10 s each on 4 vCPUs (AMD EPYC), summing to 30 s.", "Together these used 13 vCPU-minutes."]}}